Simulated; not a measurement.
{"formula": "V0.75Nb0.25B2", "space_group": "P6/mmm", "property": "random alloy", "of": {"alloy": "V1-xNbxB2", "x": 0.25}, "method": {"name": "r²SCAN on a special quasirandom cell of 60 atoms, at 0 K and without the entropy of mixing", "program": "The DFT code, and icet 4.0 for the arrangement", "known_error": "We have no test on such alloys, and in our tests on eight alloys of two metals, the mixing energy missed the measured or fitted one by 17 meV per atom on average, and by 48 in Cu–Au."}, "notes": ["Neither end member was found to have moments, and the cell was calculated without spin.", "The distances are means over each shared site's 12 nearest atoms.", "The formation energy is relative to bcc Nb, bcc V and α-rhombohedral B."], "structure": {"cell": {"a": 3.02, "c": 3.104}, "sites": [[{"V": 0.75, "Nb": 0.25}, "1a", 0, 0, 0], ["B", "2d", "1/3", "2/3", 0.5]], "relaxed_in": "r²SCAN", "starting_structure": "one between the relaxed VB2 and NbB2, both begun in the structure of VB2, which is a measured one from the Crystallography Open Database"}, "values": {"mixing_energy_meV_per_atom": 27.2, "interaction_parameter_eV_per_shared_site": 0.435, "formation_energy_eV_per_atom": -0.742, "density_g_per_cm3": 5.62, "volume_Å3_per_atom": 8.17, "volume_above_vegards_law_percent": 0.8, "mean_nearest_neighbour_distances_Å": {"V–B": 2.32, "Nb–B": 2.36}}, "ground_state": {"method": "r²SCAN", "program": "dft", "energy_above_hull_meV_per_atom": 29}, "notes_on_the_results": {"notes": ["The mixing energy takes the end members on the cell's own k-points, and would be 27.0 meV per atom with them on their usual meshes. In our tests on small cells of metals, the k-points left errors of up to 4 meV per atom in the mixing energy.", "The structure is the supercell's average, in VB2's symmetry, and the atoms lie up to 0.09 Å from its sites. A learned potential took the relaxation's first steps, and DFT finished it."]}, "run_times": {"this_property": ["r²SCAN single point, 9 runs: from 3 s (3 atoms, 8×8×8 k-mesh, spin-polarised) to 9 s (3 atoms, 4,320 k-points) on 4 vCPUs, summing to 42 s.", "r²SCAN relaxation, 2 runs (3 atoms): 6 s (1,764 k-points, 6 steps) and 13 s (22×22×22 k-mesh, 5 steps) on 4 vCPUs (Intel Xeon).", "r²SCAN single point with band energies (3 atoms, 13×13×13 k-mesh, bands at 632 k-points): 5 s on 4 vCPUs (AMD EPYC).", "The learned potential PET-MAD, first guess at the structure, which DFT may not use (3 atoms): 20 s on 4 vCPUs (Intel Xeon).", "r²SCAN single point, 5 runs (3 atoms): from 4 s (11×11×11 k-mesh, light settings) to 14 s (4,320 k-points) on 4 vCPUs (AMD EPYC), summing to 33 s.", "r²SCAN single point (60 atoms, 6×6×6 k-mesh): 2.2 min on 16 vCPUs (AMD EPYC).", "r²SCAN relaxation, 2 runs (3 atoms): 6 s (1,584 k-points, 6 steps) and 12 s (8,820 k-points, 5 steps) on 4 vCPUs (AMD EPYC).", "r²SCAN relaxation (60 atoms, 100 k-points, 5 steps): 1.7 min on 16 vCPUs (AMD EPYC).", "r²SCAN single point with band energies (3 atoms, 2,028 k-points, bands at 540 k-points): 7 s on 4 vCPUs (AMD EPYC).", "The learned potential PET-MAD, relaxations of the shaken end members, with the choice of their supercell (60 atoms): 29 s on 4 vCPUs (Intel Xeon).", "icet and the learned potential PET-MAD, search for a special quasirandom structure, and its relaxation to start DFT from (60 atoms): 31 s on 4 vCPUs (AMD EPYC).", "Together these used 75 vCPU-minutes.", "Its runs, timed or not, include those on its pure end members."]}}